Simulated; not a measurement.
{"formula": "SrVGe3", "space_group": "P6_3/mmc", "property": "plasma frequency and Fermi velocity", "method": {"name": "r²SCAN", "program": "The DFT code and BoltzTraP2 26.3.1", "known_error": "In our tests on 28 metals, its plasma frequencies missed the measured ones by 13% in the median and were mostly too high, most of all in the magnets Fe and FeSn, at 1.7 and 2.6 times the measured."}, "notes": ["BoltzTraP2 interpolated the bands from 1644 irreducible k-points. The sums over the Fermi surface are at 300 K, without spin–orbit coupling, averaged over magnetic domains. The plasma frequency is Drude's, unscreened. All electrons are taken to have one mean free path λ, which isn't calculated. Correlations that make electrons heavier are left out.", "These are the figures of the magnetic order that is given, and can change much with that order."], "caution": "The crystal's structure or ground state is in some doubt; see the notes after the results.", "values": {"plasma_frequency_eV": 1.96, "rms_fermi_velocity_1e5_m_per_s": 2.78, "resistivity_times_mean_free_path_1e-16_ohm_m2": 38.0, "lowest_plasma_frequency_eV": 1.82, "highest_plasma_frequency_eV": 2.02, "resistivity_times_mean_free_path_along_best_axis_1e-16_ohm_m2": 37.4, "resistivity_times_mean_free_path_along_worst_axis_1e-16_ohm_m2": 39.0}, "structure": {"cell": {"a": 6.257, "c": 5.815}, "sites": [["Sr", "2c", "1/3", "2/3", 0.25], ["V", "2a", 0, 0, 0], ["Ge", "6h", 0.8052, 0.6104, 0.25]], "relaxed_in": "r²SCAN", "starting_structure": "a calculated one from the Alexandria database"}, "ground_state": {"method": "r²SCAN", "program": "dft", "energy_above_hull_meV_per_atom": 70, "magnetic_order": "antiferromagnetic"}, "notes_on_the_results": {"notes": ["The plasma frequency is 2.02 eV in the ab plane and 1.82 along c, with a root mean square of 1.96. On their own k-mesh, these sums have 0.37 states per eV and atom at the Fermi level.", "The resistivity times λ is 37.4 × 10⁻¹⁶ Ω m² in the ab plane and 39.0 along c, with a harmonic mean of 38.0.", "The remaining notes are on the crystal's structure and ground state.", "Only some starts reach its moments, and DFT often gives such a metal moments that the real one lacks, so this one's may not be real."]}, "run_times": {"this_property": ["r²SCAN single point with band energies, 11 runs (20 atoms, 288 k-points, spin-polarised): from 56 s (bands at 42 k-points) to 3.2 min (bands at 320 k-points) on 16 vCPUs (AMD EPYC), summing to 22 min.", "BoltzTraP2, band interpolation and Boltzmann transport, 5 runs (20 atoms, 12 bands): from 2 s (42 irreducible k-points) to 13 s (1,644 irreducible k-points) on 4 vCPUs, summing to 25 s.", "Together these used 5.8 vCPU-hours."]}}